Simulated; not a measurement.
{"what": "The passage of one Mo atom through graphene with a trivacancy.", "series": ["Metals through graphene with a trivacancy (the metal changes)", "Mo through openings in graphene (the opening changes)"], "method": "Plane-wave PAW DFT in our DFT code, with a smooth cutoff about 450 eV, Gaussian smearing of 0.05 eV, a dipole correction and a search for lower electronic states at each minimum and top. Structures, and every value that names no other method, are from r²SCAN+rVV10 on a shifted 2×2 k-mesh, at its own lattice constant. The values of HSE06+rVV10, rev-vdW-DF2, RPBE are single points at those structures, and not their own minima or saddles. HSE06's rVV10 has our DFT code's own fitted damping. RPBE has no dispersion. Each value under energies includes the change that r²SCAN+rVV10 gave on a shifted 4×4 k-mesh. The periodic cell is neutral, with one guest, and the sheet free-standing, with no substrate, metal film or field. Energies are static, with no zero-point or thermal terms, and with collinear spin and no spin–orbit coupling.", "search": "The learned potential PET-MAD-S 1.6 proposed the structures: it dropped the atom on up to ten spots of each face (or of one, where they're alike) and put it at 16 random places in the sheet, all within 2.9 Å of the defect's middle. The minima and tops given here were then relaxed in r²SCAN+rVV10, with every atom free and the cell fixed, the tops by a climbing elastic band. The atom was also dropped into the widest channel in r²SCAN+rVV10 itself. The path is the lowest over all those hops, which may be joined through copies by symmetry. Hops that looked far lower than the highest weren't climbed. No path was tried on which the atom stays behind in place of one of the sheet's, so a lower route may exist.", "lab_check": "The barriers are unchecked, as we found no measured one for a metal's passage through a known opening. Against related measurements, mostly on supported sheets or bulk crystals, r²SCAN+rVV10 missed two of our marks. Taking a top under the free atom's energy plus 0.3 eV as passable, it gave 4 of 5 reported outcomes (3 of them inferred with DFT's help), but not the only one that was blocked, Au at bilayer silica. For K on graphene it gave a binding 46% (0.46 eV) stronger, and a height just over 7% lower, than those on graphite, against marks of 25% and 7%. It met our marks on 6 bond lengths in graphene's holes (1.2% off on average; 4 are EXAFS fits of N-doped carbon powders) and on adatoms' sites and magnetism (5 of 6 right, but not Co's site).", "known_errors": "The search can miss a lower path or minimum. A second one, with other random starts and twice the effort, moved 5 of 58 random cases' barriers by over 0.1 eV: one down by 0.4 eV (53%), and four up by 8 to 14%. Another learned potential led DFT to a barrier over 0.1 eV lower in 2 of 27 (by 4 to 5%), and to such a deeper minimum in 1 of 28 (by 7% of its binding). Cells about twice as large moved 10 barriers by 0.05 eV on average (1.5% of their mean, but 45% of the smallest), and their binding energies by up to 7%, though the cases that depend most on the k-mesh weren't among them. In 4 cases VASP, on the same structures, differed by up to 0.02 eV in the barrier (at most 8%) and up to 0.13 eV in the binding energy (29% of that one).", "definitions": "A minimum counts if the guest has pulled none of the sheet's atoms from its place and lies within 3.7 Å of the defect's axis, or else only where no other was found. A landing is the lowest such one that an atom dropped from that side relaxed into, which can lie within the sheet, or at which the proposed paths stopped at over 0.5 Å from the middle on that side, if the way from there has the same top. A barrier is the path's top over that landing, so it leaves out the energy to get away again afterwards. The binding energy is the free atom's and the empty sheet's, less that of the deepest minimum that counts, which needn't lie on the path. A height is over the sheet's middle plane, as that lies about the atom. The solid metal is bcc Mo.", "doubts": ["Some of these results are doubtful; see the notes after them."], "empty_sheet": {"cell": "C69", "unstrained_lattice_constant_A": 2.455, "faces_are_alike": true, "widest_straight_channel_radius_to_the_nuclei_A": 1.91, "buckling_A": 0.0, "cell_moment_muB": {"r²SCAN+rVV10": 1.0, "HSE06+rVV10": 1.0, "rev-vdW-DF2": 1.0, "RPBE": 1.0}, "about_the_moments": "On the finer k-mesh r²SCAN+rVV10 gives the cell 0.5 μB, so these moments, and the splitting of any levels, come partly from the coarser one.", "work_function_of_the_upper_face_eV": 4.8, "about": "This is the lowest form that was found from starts near the plain cut. One whose atoms have hopped to other sites could be lower.", "largest_move_as_the_opening_relaxed_A": 0.47}, "free_atom_moment_muB": {"r²SCAN+rVV10": 6.0, "HSE06+rVV10": 6.0, "rev-vdW-DF2": 6.0, "RPBE": 6.0}, "outcome": "In r²SCAN+rVV10 the opening holds the atom 7.5 eV more tightly than the perfect sheet does, so getting away costs more than passing.", "energies": {"barrier_from_above_eV": {"r²SCAN+rVV10": 0.27, "HSE06+rVV10": 0.25, "rev-vdW-DF2": 0.38, "RPBE": 0.42}, "binding_energy_eV": {"r²SCAN+rVV10": 7.75, "HSE06+rVV10": 7.84, "rev-vdW-DF2": 8.18, "RPBE": 6.83}, "top_over_the_free_atom_eV": {"r²SCAN+rVV10": -7.48, "HSE06+rVV10": -7.59, "rev-vdW-DF2": -7.8, "RPBE": -6.4}, "deepest_minimum_over_the_solid_metal_eV": {"r²SCAN+rVV10": -1.76}, "top_over_the_solid_metal_eV": {"r²SCAN+rVV10": -1.49}, "deepest_minimum_over_an_adatom_on_the_perfect_sheet_eV": {"r²SCAN+rVV10": -7.46, "HSE06+rVV10": -7.58, "rev-vdW-DF2": -7.83, "RPBE": -7.0}, "top_over_an_adatom_on_the_perfect_sheet_eV": {"r²SCAN+rVV10": -7.19, "HSE06+rVV10": -7.32, "rev-vdW-DF2": -7.45, "RPBE": -6.58}}, "agreement": {"barrier_from_above": "The 4 functionals span 0.17 eV (63% of r²SCAN+rVV10's value), and agree on the sign.", "binding_energy": "The 4 functionals span 1.35 eV (17% of r²SCAN+rVV10's value), and agree on the sign.", "top_over_the_free_atom": "The 4 functionals span 1.40 eV (19% of r²SCAN+rVV10's value), and agree on the sign."}, "rates": {"about": "log₁₀ of the passages a second of an atom at the upper landing, by Arrhenius's law with an assumed, and not calculated, attempt frequency of 10¹³ per second. It leaves out getting away on the far side, and the atom's leaving by easier ways.", "at_100_C": {"r²SCAN+rVV10": 9.4, "HSE06+rVV10": 9.6, "rev-vdW-DF2": 7.9, "RPBE": 7.3, "spread_in_decades": 2.3}, "at_400_C": {"r²SCAN+rVV10": 11.0, "HSE06+rVV10": 11.1, "rev-vdW-DF2": 10.2, "RPBE": 9.9, "spread_in_decades": 1.3}}, "landing_from_above": {"height_A": 0.38, "nearest_neighbours_A": {"C": [2.06, 2.08, 2.08, 2.4, 2.41, 2.46]}, "guest_hirshfeld_moment_muB": 1.43, "guest_bader_charge_e": 1.48, "sheet_bonds_opened": ["C–C from 1.81 to 2.52 Å", "C–C from 1.84 to 2.53 Å"], "largest_move_of_a_sheet_atom_A": 0.62, "cell_moment_muB": {"r²SCAN+rVV10": 1.01, "HSE06+rVV10": 1.02, "rev-vdW-DF2": 1.0, "RPBE": 1.01}, "work_function_of_the_upper_face_eV": 4.79}, "top_of_the_path": {"height_A": -0.0, "nearest_neighbours_A": {"C": [2.02, 2.03, 2.03, 2.34, 2.43, 2.44]}, "guest_hirshfeld_moment_muB": 1.4, "guest_bader_charge_e": 1.5, "sheet_bonds_opened": ["C–C from 1.81 to 2.50 Å", "C–C from 1.84 to 2.50 Å"], "largest_move_of_a_sheet_atom_A": 0.55, "cell_moment_muB": {"r²SCAN+rVV10": 0.0, "HSE06+rVV10": 0.0, "rev-vdW-DF2": 0.0, "RPBE": 0.01}, "work_function_of_the_upper_face_eV": 4.59, "energy_of_bending_the_sheet_alone_eV": 2.33}, "path": {"about": "From above to below, in r²SCAN+rVV10, without the finer mesh. Energies count from the landing from above, and the images' include the smearing's entropy.", "steps": [{"minimum_eV": 0.0, "height_A": 0.38, "nearest_neighbours_A": {"C": [2.06, 2.08, 2.08, 2.4, 2.41, 2.46]}}, {"hop": "climbed", "top_eV": 0.22, "images_height_A": [0.38, 0.36, -0.0, -0.36, -0.38], "images_eV": [0.0, 0.03, 0.22, 0.02, 0.01], "images_cell_moment_muB": [1.0, 1.0, 0.0, 1.0, 1.0]}, {"minimum_eV": 0.0, "height_A": -0.38, "nearest_neighbours_A": {"C": [2.06, 2.08, 2.08, 2.4, 2.41, 2.46]}}], "crosses_this_far_from_the_axis_A": 0.4}, "structures": {"about": "Cartesian positions in Å, from r²SCAN+rVV10, of the guest and of 24 of the sheet's atoms about its way.", "cell": [[14.728, 0.0, 0.0], [-7.364, 12.755, 0.0], [0.0, 0.0, 14.0]], "empty": ["C -1.23 2.19 0.00", "C 0.00 1.60 0.00", "C -1.24 3.63 0.00", "C 2.44 -4.03 0.00", "C 1.39 -1.63 0.00", "C 2.46 -2.60 0.00", "C 2.37 -0.11 0.00", "C 3.69 -0.62 0.00", "C 1.23 2.19 0.00", "C 2.40 1.37 0.00", "C 0.00 4.33 0.00", "C 1.24 3.63 0.00", "C 3.74 -2.02 0.00", "C 3.64 2.16 0.00", "C -3.69 -0.61 0.00", "C -2.44 -4.03 0.00", "C -3.74 -2.02 0.00", "C -2.46 -2.60 0.00", "C -2.38 -0.10 0.00", "C -3.65 2.17 0.00", "C -2.40 1.37 0.00", "C 0.00 -3.87 0.00", "C -1.38 -1.64 0.00", "C 0.00 -2.23 0.00"], "landing_from_above": ["Mo 0.00 -0.42 0.35", "C -1.21 2.31 0.00", "C 0.00 1.60 -0.05", "C -1.22 3.72 -0.01", "C 2.44 -4.12 -0.08", "C 1.16 -2.06 -0.20", "C 2.42 -2.69 -0.12", "C 2.33 0.16 0.16", "C 3.58 -0.54 0.08", "C 1.21 2.31 -0.01", "C 2.43 1.56 0.08", "C 0.00 4.43 -0.03", "C 1.22 3.72 -0.02", "C 3.64 -1.97 -0.01", "C 3.66 2.26 0.07", "C -3.58 -0.54 0.08", "C -2.44 -4.12 -0.09", "C -3.64 -1.97 -0.02", "C -2.41 -2.68 -0.13", "C -2.33 0.16 0.17", "C -3.66 2.26 0.07", "C -2.43 1.56 0.09", "C 0.00 -4.22 -0.05", "C -1.16 -2.05 -0.22", "C 0.00 -2.83 -0.18"], "top_of_the_path": ["Mo 0.00 -0.44 0.00", "C -1.22 2.31 0.01", "C 0.00 1.59 0.00", "C -1.23 3.71 0.00", "C 2.46 -4.13 0.00", "C 1.21 -2.06 0.00", "C 2.45 -2.71 0.00", "C 2.36 0.16 0.00", "C 3.60 -0.54 0.00", "C 1.22 2.31 0.00", "C 2.44 1.57 0.00", "C 0.00 4.42 0.00", "C 1.23 3.71 0.00", "C 3.66 -1.98 0.00", "C 3.67 2.27 0.00", "C -3.60 -0.54 0.00", "C -2.46 -4.13 -0.01", "C -3.66 -1.98 0.00", "C -2.45 -2.71 -0.01", "C -2.36 0.16 0.00", "C -3.67 2.27 0.00", "C -2.44 1.57 0.00", "C 0.00 -4.19 -0.01", "C -1.21 -2.06 -0.01", "C 0.00 -2.78 -0.01"]}, "notes_on_the_results": {"doubts": ["The finer k-mesh moved r²SCAN+rVV10's barrier from 0.22 to 0.27 eV, so it probably depends on the cell's size too."]}, "run_times": ["relaxation with r²SCAN+rVV10 in our DFT code (2 atoms): 4 s on 8 vCPUs (AMD EPYC).", "starting structures, relaxed by the learned potential PET-MAD-S 1.6 (69 atoms): 50 s on 4 vCPUs (AMD EPYC).", "r²SCAN+rVV10 relaxations in our DFT code, with searches for lower electronic states, 22 runs (69 to 70 atoms): 84 to 753 s each on 16 vCPUs (AMD EPYC, Intel Xeon).", "a search for resting places and paths, by the learned potential PET-MAD-S 1.6 (70 atoms): 222 s on 8 vCPUs (AMD EPYC).", "r²SCAN+rVV10 climbing elastic band in our DFT code, with a search for lower electronic states at its top (70 atoms): 646 s on 16 vCPUs (AMD EPYC).", "single points in our DFT code, with searches for lower electronic states, by r²SCAN+rVV10, rev-vdW-DF2, RPBE, 4 runs (1 to 70 atoms): 29 to 448 s each on 16 vCPUs (AMD EPYC).", "HSE06+rVV10 single point in our DFT code, started from r²SCAN+rVV10's, with searches for lower electronic states, 2 runs (70 atoms): 692 to 726 s each on 16 vCPUs (AMD EPYC).", "single points in our DFT code, with searches for lower electronic states, by r²SCAN+rVV10 (69 atoms): 171 s on 16 vCPUs (AMD EPYC).", "HSE06+rVV10 single point in our DFT code, started from r²SCAN+rVV10's, with searches for lower electronic states, 2 runs (1 to 69 atoms): 16 to 32 s each on one H200.", "r²SCAN+rVV10 relaxation of the solid metal in our DFT code (1 atoms): 9 s on 8 vCPUs (AMD EPYC)."]}